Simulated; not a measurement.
{"formula": "BiTeI", "space_group": "P3m1", "property": "an insulator's gap by GW with its levels iterated, and r²SCAN's screening held", "method": {"name": "evGW₀, starting from the crystal as relaxed in r²SCAN+rVV10", "program": "VASP 6.6.1; our DFT code", "as_run": ["evGW₀, by VASP on top of our DFT code's G₀W₀, on the structure that r²SCAN+rVV10 relaxed in our DFT code, without spin–orbit coupling or phonons. The levels in G are iterated, while the orbitals and the screening stay r²SCAN's."], "by_quantity": ["band gap, least direct gap: evGW₀"], "in_general": "The quasiparticle levels are put back into the Green's function until they reproduce themselves, while the orbitals and the screening stay r²SCAN's. That suits s and p semiconductors, and fails where r²SCAN's bands are poor. Spin–orbit coupling and phonons are left out. On nine simple solids it missed measured gaps, with phonons' effect removed, by 0.1 eV on average and 0.4 at worst. Our DFT code calculates the first step and VASP the further cycles. Our own scripts extrapolate the first step in plane waves and k-points, add the cycles' change, and interpolate onto denser bands.", "caveats": ["It is sometimes given in P3, a subgroup of this structure's P3m1."]}, "notes": ["evGW₀, by VASP on top of our DFT code's G₀W₀, on the structure that r²SCAN+rVV10 relaxed in our DFT code, without spin–orbit coupling or phonons. The levels in G are iterated, while the orbitals and the screening stay r²SCAN's.", "Spin–orbit coupling on Bi, I and Te can narrow the gap by tenths of an eV or more where their p or d states form a band edge, above all a degenerate one."], "structure": {"cell": {"a": 4.357, "c": 7.012}, "sites": [["Bi", "1a", 0, 0, 0], ["Te", "1b", "1/3", "2/3", 0.2426], ["I", "1c", "2/3", "1/3", 0.7005]], "relaxed_in": "r²SCAN+rVV10", "starting_structure": "a calculated one from the Materials Project"}, "values": {"band_gap_by_evGW₀_in_eV": 1.91, "least_direct_gap_by_evGW₀_in_eV": 1.95}, "notes_on_the_results": {"notes": ["Band gap by evGW₀: 1.91 eV, indirect, from a point near k = (0.04, 0.02, 0.48) to A. At their nearest, the two edges' k-points lie 0.10 Å⁻¹ apart. The least direct gap is 1.95 eV, at A. Here k is in the reciprocal axes of the conventional cell.", "Between the two edge states r²SCAN gives a gap of 1.49 eV, one step of GW from it gives 1.85 and evGW₀ gives 1.91.", "One step keeps only the share Z of the correction, 0.77 at the top and 0.78 at the bottom, and iterating the levels restores part of the rest.", "Convergence: the first step is our DFT code's, extrapolated in its k-mesh and basis, with a remainder that is fitted to higher cutoffs in small cells. What the cycles add to it is VASP's, on 32 k-points with the screening cut off at 100 eV. The numerical error is about ±0.08 eV, its largest part from the first step's extrapolations."], "on_the_method": {"caveats": ["The numerical error is about ±0.08 eV, its largest part from the first step's extrapolations."], "uncertainty_of_the_calculation": {"band gap": "0.08 eV"}}}, "run_times": {"this_calculation": ["Our DFT code, G₀W₀@r²SCAN quasiparticle energies with their ground state, 5 runs (3 atoms): from 27 s (2×2×2 k-mesh, 286 bands, 100 eV screening cutoff) to 8.0 min (72 k-points, 286 bands, 100 eV screening cutoff) on 4 vCPUs (Intel Xeon), summing to 19 min.", "Our DFT code, G₀W₀@r²SCAN quasiparticle energies with their ground state (3 atoms, 144 k-points, 286 bands, 100 eV screening cutoff): 7.2 min on 16 vCPUs (Intel Xeon).", "Our DFT code, r²SCAN+rVV10 single point with band energies, 2 runs (3 atoms, 108 k-points): 8 s (bands at 4 k-points) and 18 s (bands at 26 k-points) on 4 vCPUs (Intel Xeon)."]}}